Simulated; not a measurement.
{"formula": "BaIn2O4", "space_group": "P2_1/c", "property": "self-trapping of a carrier as a small polaron", "of": {"carrier": "electron"}, "method": {"name": "r²SCAN supercell at one k-point, searched from several distortions in PBEsol, with the carrier's self-interaction avoided by taking its energy from an orbital of the distorted, neutral cell and its forces from a run with a twentieth of it", "program": "VASP 6.6.1, with our DFT code for the permittivities", "known_error": "In 34 cases in oxides and halides, of which only three were free holes, it agreed with measurement on whether a carrier traps itself."}, "notes": ["A starting distortion around a single atom was calculated for In, and for no other element. A lower state may have been missed, since the starting structures covered three of the four sites of In.", "Only a few of the crystal's bonds and sites were distorted, so a trap elsewhere isn't ruled out.", "The remaining notes are on the crystal's structure and ground state.", "The gap of an oxide of Zn, Cd, In or tetravalent Sn in r²SCAN is often half the real one."], "caution": "The crystal's structure or ground state is in some doubt; see the notes after the results.", "structure": {"cell": {"a": 10.424, "b": 5.847, "c": 14.478, "beta": 110.06}, "sites": [["Ba", "4e", 0.0799, 0.2438, 0.4384], ["Ba", "4e", 0.2461, 0.7436, 0.3092], ["In", "4e", 0.0821, 0.2433, 0.1864], ["In", "4e", 0.2729, 0.7496, 0.5701], ["In", "4e", 0.3784, 0.2457, 0.6929], ["In", "4e", 0.4445, 0.2462, 0.4462], ["O", "4e", 0.0089, 0.0175, 0.2677], ["O", "4e", 0.0914, 0.6948, 0.4463], ["O", "4e", 0.1881, 0.0419, 0.6149], ["O", "4e", 0.2155, 0.5069, 0.6543], ["O", "4e", 0.2833, 0.2025, 0.8168], ["O", "4e", 0.367, 0.5755, 0.9803], ["O", "4e", 0.419, 0.0523, 0.065], ["O", "4e", 0.4614, 0.5958, 0.1917]], "relaxed_in": "r²SCAN", "starting_structure": "a calculated one from the Materials Project"}, "values": {"trapping_energy_eV": 0.0}, "ground_state": {"method": "r²SCAN", "program": "our DFT code", "energy_above_hull_meV_per_atom": 20, "magnetic_order": "none"}, "notes_on_the_results": {"notes": ["The supercell has 112 atoms, and its images lie 11.7 Å apart. In that cell, at one mean-value k-point, away from Γ, VASP relaxed four starting distortions with PBEsol, in which none bound the electron, and then the likeliest of them with r²SCAN. In r²SCAN, at that k-point, the undistorted cell's lowest empty orbital is 49% on In and 46% on O, counting only what lies within spheres about the atoms, which would miss much of it if it is s-like.", "No self-trapped electron was found. From the likeliest starting structure it spread too far to count as localised in both functionals, even when the forces that it exerts on the atoms were artificially increased. So the trapping energy is given as 0. A large polaron, wider than the cell, isn't ruled out.", "The remaining notes are on the crystal's structure and ground state.", "The crystal lies 20 meV per atom above another structure of this formula, one from OQMD in space group P2_1/m."]}, "run_times": {"this_property": ["Our DFT code, r²SCAN single point (56 atoms, 12 k-points): 59 s on 4 vCPUs (Intel Xeon Platinum 8124M).", "Our DFT code, r²SCAN DFPT Γ-point phonons, permittivity and Born charges with their ground state (56 atoms, 18 k-points, further k-points of its own for the field's response): 10 min on 16 vCPUs (AMD EPYC).", "pydefect, finite-size charge corrections: 3 s on 4 vCPUs (Intel Xeon)."]}}